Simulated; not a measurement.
{"formula": "SrCaCd2O4", "space_group": "Cmmm", "property": "band gap", "method": {"name": "HSE06, without phonons or spin–orbit coupling, but for the values that name the coupling", "program": "dft", "known_error": "In our tests on 31 oxides and halides of Zn, Cd, Ga, In, Ge, Sn or Sb, HSE06's gap was nearly always narrower than the measured one, by 0.55 eV on average."}, "structure": {"cell": {"a": 6.861, "b": 9.642, "c": 3.423}, "sites": [["Sr", "2a", 0, 0, 0], ["Ca", "2b", 0.5, 0, 0], ["Cd", "4f", 0.25, 0.25, 0.5], ["O", "4h", 0.2617, 0, 0.5], ["O", "4i", 0, 0.2559, 0]], "relaxed_in": "r²SCAN", "starting_structure": "a calculated one, made by putting other elements into a structure from the Materials Project or the Crystallography Open Database and relaxing it with the learned potential PET-OMat"}, "values": {"band_gap_eV": 1.54, "gap_type": "direct", "valence_top_at": "Γ", "conduction_bottom_at": "Γ", "least_direct_gap_eV": 1.54, "band_gap_with_spin_orbit_eV": 1.54}, "ground_state": {"method": "r²SCAN", "program": "dft", "energy_above_hull_meV_per_atom": 29, "band_gap_eV": 0.79, "magnetic_order": "none"}, "notes_on_the_results": {"notes": ["Spin–orbit coupling doesn't change the gap in r²SCAN on this structure, and so is taken not to change HSE06's."]}, "run_times": {"this_property": ["HSE06 single point (8 atoms, 128 k-points): 14 s on 16 vCPUs (Intel Xeon).", "r²SCAN+SOC single point with band energies (8 atoms, 120 k-points, with a search for the band edges over many further k-points): 12 s on 16 vCPUs (Intel Xeon).", "Together these used 6.9 vCPU-minutes.", "Of these, the runs added for a study of the band edges with spin–orbit coupling (methods run: r²SCAN+SOC) used 3.2 vCPU-minutes.", "A calculation may also rest on runs that weren't added for it."]}}